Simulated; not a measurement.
{"formula": "Na2Fe2OSe2", "space_group": "I4/mmm", "property": "relaxed structure and formation energy", "method": {"name": "r²SCAN", "program": "dft", "known_error": "On compounds other than oxides and halides in our tests, it missed measured formation enthalpies by 0.06 eV per atom and volumes by 1.6% on average. Its competing phases and elements may have used any of our builds. Put on one zero, their energies agreed within 0.13 meV per atom in nine of ten, but about one magnetic run in fifty ended in another state."}, "notes": ["A learned potential took the relaxation's first steps, and DFT finished it. No distortion of lower symmetry was looked for, except any that an order of spins or orbitals brings, so the crystal may be unstable against one.", "The hull is built from a list of measured and predicted phases of these elements, in the same method. Most of those were relaxed by a learned potential and then loosely by DFT, which in a few left the potential's cell as it was.", "In our tests the cohesive energies of 22 transition metals missed by 0.4 eV per atom on average, and a compound carries its elements' errors in proportion.", "Our list of phases has no other structure of this formula, so none was compared.", "Its gap is called direct or indirect in the zone of the magnetic cell, which is 4 times as large as the crystal's primitive cell and folds its bands.", "r²SCAN can choose the wrong magnetic order, or give one to a crystal that really has none.", "r²SCAN puts the magnetic metals Cr, Fe and Co too low in energy beside many of their compounds, so this crystal's energy above the hull may be too high."], "caution": "Some of these results are doubtful; see the notes after them.", "values": {"formation_energy_eV_per_atom": -1.052, "energy_above_hull_meV_per_atom": 59, "cohesive_energy_eV_per_atom": 3.82, "band_gap_eV": 0.56, "gap_is_direct": true, "least_direct_gap_eV": 0.56, "density_g_per_cm3": 4.51, "volume_Å3_per_atom": 17.43, "magnetic_order": "antiferromagnetic", "kind_of_order_is_decided_in_this_method": true, "net_moment_μB_per_formula_unit": 0.0, "dimensions_of_bonding": 3, "is_polar": false, "nearest_neighbours_Å": {"Fe–O": 2.04, "Na–O": 2.51, "Fe–Se": 2.73}, "neighbours": {"Na": "1 O at 2.51 Å and 5 Se (4 at 2.97 and 1 at 2.99 Å) [NaOSe₅ octahedron, angles 76 to 104°]", "Fe": "2 O at 2.04 Å (180° apart), 4 Se at 2.73 Å and 4 Fe at 2.89 Å [FeO₂Se₄ octahedron, angles 83 to 97°]", "O": "4 Fe at 2.04 Å and 2 Na at 2.51 Å", "Se": "4 Fe at 2.73 Å and 5 Na (4 at 2.97 and 1 at 2.99 Å)"}, "shortest_distances_of_other_pairs_Å": {"Na–Fe": 3.24, "Na–Na": 3.69}, "lowest_mixture_of_other_formulas": [{"formula": "Na3Fe2Se4", "space_group": "Pnma", "share_of_atoms": 0.643, "formation_energy_eV_per_atom": -0.929, "structure_is_from": "the Materials Project"}, {"formula": "NaFeO2", "space_group": "Pna2_1", "share_of_atoms": 0.286, "formation_energy_eV_per_atom": -1.796, "structure_is_from": "the Materials Project"}, {"formula": "Fe", "share_of_atoms": 0.071}], "energy_above_that_mixture_meV_per_atom": 59}, "structure": {"cell": {"a": 4.082, "c": 14.649}, "sites": [["Na", "4e", 0, 0, 0.1717], ["Fe", "4c", 0, 0.5, 0], ["O", "2a", 0, 0, 0], ["Se", "4e", 0, 0, 0.376]], "relaxed_in": "r²SCAN", "before_relaxation": {"source": "a calculated one from the Open Quantum Materials Database", "space_group": "I4/mmm", "cell": {"a": 4.156, "c": 14.651}, "sites": [["Na", "4e", 0, 0, 0.1721], ["Fe", "4c", 0, 0.5, 0], ["O", "2a", 0, 0, 0], ["Se", "4e", 0, 0, 0.375]]}}, "notes_on_the_results": {"notes": ["Through its 1 O and 5 Se, Na shares faces with 4 Fe, edges with 8 Na, and corners with 5 Na (Na–O/Se–Na 153 to 180°) and 12 Fe. Through its 2 O and 4 Se, Fe shares faces with 4 Na and 4 Fe, edges with 2 Fe, and corners with 12 Na and 2 Fe (Fe–O–Fe 180°).", "The formation energy is relative to bcc Na, ferromagnetic bcc Fe, O₂ molecules and trigonal Se.", "Without a U, the gap in r²SCAN of a compound with moments on an open d shell can be several times too narrow."]}, "run_times": {"relaxation_and_ground_state": ["r²SCAN single point, 6 runs (spin-polarised): from 18 s (7 atoms, 64 k-points) to 63 s (7 atoms, 800 k-points) on 4 vCPUs (AMD EPYC), summing to 3.2 min.", "r²SCAN relaxation (7 atoms, 400 k-points, spin-polarised, 6 steps): 43 s on 16 vCPUs (AMD EPYC).", "r²SCAN single point, 3 runs (light settings): from 9 s (7 atoms, 400 k-points) to 20 s (14 atoms, 196 k-points, spin-polarised) on 4 vCPUs (AMD EPYC), summing to 47 s.", "r²SCAN single point, 6 runs (spin-polarised): from 9 s (14 atoms, 200 k-points, light settings) to 36 s (28 atoms, 128 k-points) on 16 vCPUs (AMD EPYC), summing to 2.1 min.", "r²SCAN single point with band energies, 3 runs (28 atoms, 128 k-points, spin-polarised): from 46 s (bands at 27 k-points) to 76 s (bands at 106 k-points) on 16 vCPUs (AMD EPYC), summing to 2.9 min.", "Together these used 1.8 vCPU-hours."]}}